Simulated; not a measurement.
{"formula": "AlSiSe", "space_group": "R-3m", "property": "relaxed structure and formation energy", "method": {"name": "r²SCAN+rVV10", "program": "dft", "known_error": "On layered crystals in our tests, it missed measured formation enthalpies by 0.08 eV per atom and volumes by 1.9% on average. Its competing phases and elements may have used any of our builds. Put on one zero, their energies agreed within 0.13 meV per atom in nine of ten, but about one magnetic run in fifty ended in another state."}, "notes": ["The hull is built from a list of measured and predicted phases of these elements, in the same method. Most of those were relaxed by a learned potential and then loosely by DFT, which in a few left the potential's cell as it was.", "The formation energy is relative to fcc Al, diamond Si and trigonal Se.", "Our list of phases has no other structure of this formula, so none was compared.", "The gap in r²SCAN+rVV10 is typically 20 to 30% too narrow, by our tests."], "structure": {"cell": {"a": 3.802, "c": 33.659}, "sites": [["Al", "6c", 0, 0, 0.2508], ["Si", "6c", 0, 0, 0.1787], ["Se", "6c", 0, 0, 0.3831]], "relaxed_in": "r²SCAN+rVV10", "before_relaxation": {"source": "a calculated one, made by putting other elements into a structure from the Materials Project or the Crystallography Open Database and relaxing it with the learned potential PET-OMat", "space_group": "R-3m", "cell": {"a": 3.835, "c": 36.062}, "sites": [["Al", "6c", 0, 0, 0.2456], ["Si", "6c", 0, 0, 0.1777], ["Se", "6c", 0, 0, 0.3901]]}}, "values": {"formation_energy_eV_per_atom": -0.571, "energy_above_hull_meV_per_atom": 0, "cohesive_energy_eV_per_atom": 4.33, "band_gap_eV": 1.39, "gap_is_direct": false, "least_direct_gap_eV": 2.05, "density_g_per_cm3": 3.17, "volume_Å3_per_atom": 23.41, "magnetic_order": "none", "dimensions_of_bonding": 2, "is_polar": false, "nearest_neighbours_Å": {"Si–Si": 2.34, "Al–Si": 2.43, "Al–Se": 2.46}, "neighbours": {"Al": "1 Si at 2.43 Å and 3 Se at 2.46 Å [AlSiSe₃ tetrahedron, angles 101 to 117°]", "Si": "3 Si at 2.34 Å and 1 Al at 2.43 Å", "Se": "3 Al at 2.46 Å [SeAl₃ trigonal pyramid]"}, "shortest_distances_of_other_pairs_Å": {"Al–Al": 3.8}, "lowest_mixture_of_other_formulas": [{"formula": "Al2Se3", "space_group": "Pnma", "share_of_atoms": 0.556, "formation_energy_eV_per_atom": -0.996, "structure_is_by_analogy": true}, {"formula": "Si", "share_of_atoms": 0.333}, {"formula": "Al", "share_of_atoms": 0.111}], "energy_above_that_mixture_meV_per_atom": -18}, "notes_on_the_results": {"notes": ["DFT reaches this structure both by itself and after a learned potential has taken the relaxation's first steps. No distortion of lower symmetry was looked for, except any that an order of spins or orbitals brings, so the crystal may be unstable against one.", "Through its 3 Se, Al shares corners with 6 Al (Al–Se–Al 101°). That count leaves out Si.", "The strongest bonds, judged by their lengths, form layers, and the shortest contact between those is Se–Se at 4.01 Å.", "The Al₂Se₃ in the mixture lies 5 meV per atom below a measured form, which is in space group Cc (COD 2310488).", "No moments survive from a start with parallel spins.", "The band gap is indirect, from the zone-boundary point k = (0, 0, 1.5) to the zone-boundary point k = (0, 0.5, 1). The least direct gap lies at the zone-boundary point k = (0, 0, 1.5). Here k is in the reciprocal axes of the conventional cell."]}, "run_times": {"relaxation_and_ground_state": ["r²SCAN+rVV10 single point, 2 runs (6 atoms, 100 k-points, spin-polarised): 8 to 9 s each on 4 vCPUs (AMD EPYC).", "r²SCAN+rVV10 relaxation, 3 runs (6 atoms): from 7 s (49 k-points, 4 steps) to 13 s (100 k-points, 7 steps) on 4 vCPUs (AMD EPYC), summing to 29 s.", "r²SCAN+rVV10 relaxation (6 atoms, 338 k-points, 2 steps): 8 s on 16 vCPUs (Intel Xeon).", "r²SCAN+rVV10 single point with band energies, 3 runs (6 atoms, 100 k-points): from 5 s (bands at 26 k-points) to 8 s (bands at 60 k-points) on 4 vCPUs (AMD EPYC), summing to 19 s.", "Together these used 6.5 vCPU-minutes."]}}